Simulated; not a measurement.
{"formula": "YMnGeO5", "space_group": "P-1", "property": "band gap", "method": {"name": "HSE06, without phonons or spin–orbit coupling", "program": "dft", "known_error": "In our tests on 44 magnetic insulators of 3d metals, HSE06 missed the measured gap, mostly an edge of absorption, by 0.7 eV on average, and was usually too wide."}, "notes": ["Whether the gap is direct is judged in the zone of the magnetic cell, which is twice as large as the crystal's primitive cell and folds its bands.", "Excitations within a partly filled d shell can absorb light far below this gap.", "The remaining notes are on the crystal's structure and ground state.", "r²SCAN+U can choose the wrong magnetic order, or give one to a crystal that really has none."], "structure": {"cell": {"a": 5.502, "b": 5.709, "c": 6.867, "alpha": 107.1, "beta": 98.29, "gamma": 108.1}, "sites": [["Y", "2i", 0.3531, 0.6999, 0.2247], ["Mn", "1a", 0, 0, 0], ["Mn", "1b", 0, 0, 0.5], ["Ge", "2i", 0.3068, 0.6609, 0.7383], ["O", "2i", 0.0368, 0.6534, 0.8512], ["O", "2i", 0.0867, 0.9225, 0.2401], ["O", "2i", 0.2892, 0.3457, 0.5925], ["O", "2i", 0.3269, 0.8603, 0.5877], ["O", "2i", 0.4271, 0.2507, 0.0419]], "relaxed_in": "r²SCAN+U (U = 1.7 eV on Mn)", "starting_structure": "a calculated one from the Open Quantum Materials Database"}, "values": {"band_gap_eV": 3.12, "gap_type": "indirect", "least_direct_gap_eV": 3.19, "sizes_of_the_largest_moments_within_atomic_spheres_μB": {"Mn": 3.29}}, "ground_state": {"method": "r²SCAN+U", "program": "dft", "energy_above_hull_meV_per_atom": 18, "band_gap_eV": 1.62, "magnetic_order": "antiferromagnetic"}, "run_times": {"this_property": ["HSE06 single point with band energies (32 atoms, 18 k-points, bands at 6 k-points, spin-polarised): 84 s on 16 vCPUs (AMD EPYC)."]}}